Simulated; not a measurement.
{"material": "Tl(0001) on SnO₂(101) (rutile structure)", "family": "metal films on oxides and halides", "design": {"metal": "Tl(0001)", "substrate": "SnO2(101)"}, "interface": "Tl(0001) on SnO₂(101) (rutile structure)", "metal_structure": "hcp", "model": "A clean film on a clean face, at 0 K. It is strained to a common cell with at least six of its atoms to a layer, and never to a smaller one or a multiple of that, even where the two lattices match, so it usually meets the face at many different sites. The work of adhesion is the work to part them, or twice the metal's surface energy if that is less. The contact angle follows from it by the Young–Dupré equation.", "method": "r²SCAN+rVV10 with PAW at 450 eV, in the DFT code. The learned potential PET-MAD searched for the face's reconstruction and the film's placing, and DFT relaxed the lowest that it found, with the ceramic's lower half held and the film's outer layers rigid. There is no dipole correction. Each material's crystal and surface energy, and an insulator's band edges, were calculated once beforehand, and aren't among this design's timed runs.", "check_against_measurements": {"summary": "The work of adhesion was compared with published wetting, mostly read at second hand (Harding 1970, Ogino 1973, Li 1992, Gladkikh 2015, and others). Nearly all is of liquid drops, whose works were divided by 0.78, the median ratio of the liquids' measured tensions to the calculated surface energies. On 46 pairs, changes were 0.73 J/m² off, against 0.84 for predicting none, but changes of substrate alone were no better than predicting none, and Fe, Co and Ni on silica came out about 1 J/m² too low. So the least change is supported only for a change of metal. A single contact angle, fitted to all pairs, does better, at 0.60. Pairs that reacted in the laboratory were left out, though some are allowed here, such as Ti on MgO. The angle was not scored, and the height and the barrier are unchecked. Three pairs that were found later, on Y₂O₃ and BaTiO₃, were missed by 0.4 to 0.6 J/m², and leave those figures nearly as they are. Only 16 of the listed crystals were compared, so the rest are unchecked, as are films of Sb, Bi and compounds.", "properties": {"work of adhesion": {"bar": "missed, with an error in a change of 0.73 J/m² where at most 0.45 was allowed, and 73% of signs right where 80% were needed", "least_change_taken_as_resolved": "0.8 J/m²"}}, "failed": {"a work of adhesion's change between two substrates": "an error in a change of 0.68 J/m², against a bar of 0.45 and 0.60 for predicting no change"}}, "warnings": ["A barrier below about 1 eV may be no barrier at all, since r²SCAN's Fermi level stops near its own conduction edge, which lies up to 0.8 eV below HSE06's."], "caution": "Some of these results are doubtful; see the notes after them.", "work_of_adhesion_J_per_m2": 0.94, "work_to_part_J_per_m2": 1.15, "work_to_part_before_sides_relax_J_per_m2": 1.63, "work_to_part_by_PET_MAD_J_per_m2": 0.86, "given_back_as_sides_relax_J_per_m2": {"film": 0.22, "ceramic": 0.25}, "contact_angle_degrees": 0, "metal_surface_energy_J_per_m2": 0.47, "ceramic_surface_energy_mean_of_both_faces_J_per_m2": 1.94, "first_layer_above_highest_ceramic_atom_angstrom": 2.0, "first_layer_to_nearest_ceramic_atom": {"Tl–O": {"least_angstrom": 2.51, "mean_angstrom": 2.75, "film_atoms": 8, "film_atoms_near_the_least": 6, "near_means_within_angstrom": 0.35}, "Tl–Sn": {"least_angstrom": 2.99, "mean_angstrom": 3.39, "film_atoms": 8, "film_atoms_near_the_least": 4, "near_means_within_angstrom": 0.35}}, "in_the_top_angstrom_of_a_cell_of_the_bare_face": "2 O and 2 Sn", "area_angstrom2": 81.5, "film_principal_strains": [0.0202, -0.053], "angle_as_laid_between_film_shortest_in_plane_bond_and_face_shortest_repeat_degrees": 0.0, "k_mesh": [5, 2, 1], "electron_barrier_with_HSE06_edges_eV": -0.23, "ceramic_HSE06_gap_on_its_mesh_eV": 2.92, "barrier_range_over_the_middle_atoms_eV": 0.29, "barrier_definition": "The bulk's HSE06 conduction edge, lined up on the electrostatic potential at the slab's middle atoms, less the slab's r²SCAN+rVV10 Fermi level. The range is the span of those atoms' line-ups. That span is between single sites of a thin, relaxed slab, and isn't the mean's error. In 173 test designs the innermost atoms alone moved the mean by at most about 0.25 eV.", "bulk_HSE06_and_r2SCAN_edges_seconds_on_16_CPUs": 33, "structure_relaxed_by_PET_MAD": {"cell_angstrom": [[-5.723, 0.0, 0.0], [0.0, -14.238, 0.0], [0.0, 0.0, 31.674]], "elements": ["O", "O", "O", "O", "O", "O", "Sn", "Sn", "Sn", "Sn", "Sn", "Sn", "O", "O", "O", "O", "O", "O", "O", "O", "O", "O", "O", "O", "Sn", "Sn", "Sn", "Sn", "Sn", "Sn", "O", "O", "O", "O", "O", "O", "O", "O", "O", "O", "O", "O", "Sn", "Sn", "Sn", "Sn", "Sn", "Sn", "O", "O", "O", "O", "O", "O", "O", "O", "O", "O", "O", "O", "Sn", "Sn", "Sn", "Sn", "Sn", "Sn", "O", "O", "O", "O", "O", "O", "Tl", "Tl", "Tl", "Tl", "Tl", "Tl", "Tl", "Tl", "Tl", "Tl", "Tl", "Tl", "Tl", "Tl", "Tl", "Tl", "Tl", "Tl", "Tl", "Tl", "Tl", "Tl", "Tl", "Tl", "Tl", "Tl", "Tl", "Tl", "Tl", "Tl", "Tl", "Tl"], "positions_angstrom": [[-4.739, -6.24, 5.5], [-4.739, -1.494, 5.5], [-4.739, -10.986, 5.5], [-1.878, -5.627, 5.5], [-1.878, -0.881, 5.5], [-1.878, -10.373, 5.5], [-0.64, -6.936, 6.372], [-0.64, -2.191, 6.372], [-0.64, -11.682, 6.372], [-3.501, -9.676, 6.372], [-3.501, -4.93, 6.372], [-3.501, -0.184, 6.372], [-2.35, -8.028, 7.063], [-2.35, -3.282, 7.063], [-2.35, -12.774, 7.063], [-5.211, -8.584, 7.063], [-5.211, -3.838, 7.063], [-5.211, -13.33, 7.063], [-0.832, -6.2, 8.25], [-0.832, -1.454, 8.25], [-0.832, -10.946, 8.25], [-3.694, -5.666, 8.251], [-3.694, -0.92, 8.251], [-3.694, -10.412, 8.251], [-2.504, -7.165, 8.975], [-2.504, -2.419, 8.975], [-2.504, -11.911, 8.975], [-5.366, -9.447, 8.975], [-5.366, -4.701, 8.975], [-5.366, -14.193, 8.975], [-1.295, -8.57, 9.797], [-1.295, -3.824, 9.797], [-1.295, -13.316, 9.797], [-4.156, -8.041, 9.797], [-4.156, -3.295, 9.797], [-4.156, -12.787, 9.797], [-5.491, -5.622, 10.852], [-5.441, -0.878, 10.871], [-5.479, -10.408, 10.841], [-2.617, -6.202, 10.842], [-2.581, -1.497, 10.872], [-2.631, -10.985, 10.85], [-4.298, -7.062, 11.606], [-4.262, -2.368, 11.644], [-4.313, -11.851, 11.647], [-1.437, -9.549, 11.605], [-1.45, -4.757, 11.65], [-1.398, -0.007, 11.642], [-0.19, -8.108, 12.387], [-0.206, -3.312, 12.431], [-0.212, -12.788, 12.548], [-3.051, -8.504, 12.386], [-3.076, -3.826, 12.547], [-3.064, -13.295, 12.421], [-4.465, -6.225, 13.526], [-4.446, -1.444, 13.534], [-4.382, -10.944, 13.564], [-1.521, -5.669, 13.566], [-1.588, -0.926, 13.532], [-1.604, -10.387, 13.525], [-0.418, -7.279, 14.192], [-0.431, -2.458, 14.239], [-0.401, -11.897, 14.418], [-3.281, -9.334, 14.19], [-3.265, -4.717, 14.419], [-3.292, -14.145, 14.226], [-1.959, -8.124, 15.21], [-1.97, -3.25, 15.281], [-1.984, -13.001, 15.291], [-4.82, -8.494, 15.212], [-4.846, -3.614, 15.296], [-4.823, -13.365, 15.284], [-9.176, -2.175, 17.02], [-6.314, -0.239, 16.996], [-8.86, -6.484, 16.81], [-6.285, -4.062, 17.401], [-8.831, -9.367, 18.131], [-5.966, -7.28, 18.137], [-9.146, -12.59, 17.396], [-5.998, -10.137, 16.806], [-6.328, -2.056, 20.527], [-9.187, -0.349, 20.54], [-6.316, -5.536, 20.785], [-9.194, -3.842, 20.11], [-6.266, -9.377, 20.61], [-9.127, -7.294, 20.61], [-6.332, -12.809, 20.037], [-9.176, -11.129, 20.786], [-9.891, -2.113, 23.416], [-7.029, -0.334, 23.416], [-9.891, -5.673, 23.416], [-7.029, -3.893, 23.416], [-9.891, -9.232, 23.416], [-7.029, -7.452, 23.416], [-9.891, -12.792, 23.416], [-7.029, -11.012, 23.416], [-6.076, -2.113, 26.174], [-8.937, -0.334, 26.174], [-6.076, -5.673, 26.174], [-8.937, -3.893, 26.174], [-6.076, -9.232, 26.174], [-8.937, -7.452, 26.174], [-6.076, -12.792, 26.174], [-8.937, -11.012, 26.174]]}, "structure_relaxed_by_DFT": {"cell_angstrom": [[-5.723, 0.0, 0.0], [0.0, -14.238, 0.0], [0.0, 0.0, 31.674]], "elements": ["O", "O", "O", "O", "O", "O", "Sn", "Sn", "Sn", "Sn", "Sn", "Sn", "O", "O", "O", "O", "O", "O", "O", "O", "O", "O", "O", "O", "Sn", "Sn", "Sn", "Sn", "Sn", "Sn", "O", "O", "O", "O", "O", "O", "O", "O", "O", "O", "O", "O", "Sn", "Sn", "Sn", "Sn", "Sn", "Sn", "O", "O", "O", "O", "O", "O", "O", "O", "O", "O", "O", "O", "Sn", "Sn", "Sn", "Sn", "Sn", "Sn", "O", "O", "O", "O", "O", "O", "Tl", "Tl", "Tl", "Tl", "Tl", "Tl", "Tl", "Tl", "Tl", "Tl", "Tl", "Tl", "Tl", "Tl", "Tl", "Tl", "Tl", "Tl", "Tl", "Tl", "Tl", "Tl", "Tl", "Tl", "Tl", "Tl", "Tl", "Tl", "Tl", "Tl", "Tl", "Tl"], "positions_angstrom": [[-4.739, -6.24, 5.5], [-4.739, -1.494, 5.5], [-4.739, -10.986, 5.5], [-1.878, -5.627, 5.5], [-1.878, -0.881, 5.5], [-1.878, -10.373, 5.5], [-0.64, -6.936, 6.372], [-0.64, -2.191, 6.372], [-0.64, -11.682, 6.372], [-3.501, -9.676, 6.372], [-3.501, -4.93, 6.372], [-3.501, -0.184, 6.372], [-2.35, -8.028, 7.063], [-2.35, -3.282, 7.063], [-2.35, -12.774, 7.063], [-5.211, -8.584, 7.063], [-5.211, -3.838, 7.063], [-5.211, -13.33, 7.063], [-0.832, -6.2, 8.25], [-0.832, -1.454, 8.25], [-0.832, -10.946, 8.25], [-3.694, -5.666, 8.251], [-3.694, -0.92, 8.251], [-3.694, -10.412, 8.251], [-2.504, -7.165, 8.975], [-2.504, -2.419, 8.975], [-2.504, -11.911, 8.975], [-5.366, -9.447, 8.975], [-5.366, -4.701, 8.975], [-5.366, -14.193, 8.975], [-1.295, -8.57, 9.797], [-1.295, -3.824, 9.797], [-1.295, -13.316, 9.797], [-4.156, -8.041, 9.797], [-4.156, -3.295, 9.797], [-4.156, -12.787, 9.797], [-5.48, -5.641, 10.832], [-5.464, -0.898, 10.835], [-5.474, -10.404, 10.829], [-2.612, -6.208, 10.83], [-2.604, -1.478, 10.835], [-2.62, -10.969, 10.831], [-4.288, -7.078, 11.628], [-4.274, -2.36, 11.64], [-4.29, -11.846, 11.651], [-1.427, -9.534, 11.628], [-1.427, -4.765, 11.652], [-1.412, -0.016, 11.638], [-0.2, -8.09, 12.423], [-0.209, -3.316, 12.452], [-0.218, -12.789, 12.479], [-3.062, -8.524, 12.423], [-3.08, -3.827, 12.478], [-3.07, -13.295, 12.445], [-4.458, -6.207, 13.512], [-4.436, -1.437, 13.486], [-4.412, -10.925, 13.526], [-1.552, -5.691, 13.526], [-1.58, -0.942, 13.483], [-1.597, -10.41, 13.511], [-0.414, -7.242, 14.248], [-0.4, -2.424, 14.276], [-0.4, -11.907, 14.335], [-3.275, -9.374, 14.246], [-3.262, -4.709, 14.332], [-3.262, -14.185, 14.264], [-1.964, -8.124, 15.221], [-1.946, -3.36, 15.208], [-1.936, -12.951, 15.225], [-4.825, -8.493, 15.221], [-4.796, -3.673, 15.226], [-4.806, -13.262, 15.206], [-9.122, -2.094, 16.814], [-6.258, -0.297, 16.812], [-8.955, -6.445, 16.779], [-6.242, -4.085, 17.326], [-8.953, -9.361, 17.996], [-6.096, -7.278, 18.002], [-9.099, -12.558, 17.335], [-6.088, -10.185, 16.779], [-6.112, -2.064, 20.368], [-8.974, -0.368, 20.373], [-6.095, -5.471, 20.571], [-8.974, -3.789, 19.726], [-6.053, -9.448, 20.352], [-8.916, -7.215, 20.355], [-6.114, -12.881, 19.738], [-8.954, -11.189, 20.566], [-9.892, -2.106, 23.156], [-7.031, -0.326, 23.156], [-9.892, -5.665, 23.156], [-7.031, -3.885, 23.156], [-9.892, -9.224, 23.156], [-7.031, -7.445, 23.156], [-9.892, -12.784, 23.156], [-7.031, -11.004, 23.156], [-6.078, -2.106, 25.914], [-8.939, -0.326, 25.914], [-6.078, -5.665, 25.914], [-8.939, -3.885, 25.914], [-6.078, -9.224, 25.914], [-8.939, -7.445, 25.914], [-6.078, -12.784, 25.914], [-8.939, -11.004, 25.914]]}, "work_of_adhesion_is_capped": "The calculated work to part is larger than the metal's own work of cohesion, so the work of adhesion is the latter. The work to part is the interface's, and a margin of under about 0.1 J/m² doesn't settle which would break first.", "notes_on_the_results": {"known_limit": "The size of a negative barrier is unsure. Such a value says only that this method finds no barrier, with r²SCAN+rVV10's Fermi level above even HSE06's bulk conduction edge. Electrons can then enter the ceramic and bend its bands over 1 to 3 nm, so the value depends on the depth at which it's read, which here is the middle of a thin slab. On TiO₂ and titanates, and less so on NaTaO₃ and WO₃, a negative value may come more from the line-up than from bending, as it depends on which atoms place the edge. Which atoms place the edge correctly wasn't established."}, "run_times": ["search of a film's placings with PET-MAD (104 atoms): 92 s on 16 vCPUs (AMD EPYC).", "r²SCAN+rVV10 relaxation of a slab, 5 runs (32 to 104 atoms): 86 to 274 s each on 16 vCPUs (AMD EPYC).", "r²SCAN+rVV10 levels of a slab (104 atoms): 74 s on 16 vCPUs (AMD EPYC)."]}